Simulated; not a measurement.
{"formula": "Ba4SiBr4", "space_group": "C2/m", "property": "Bader charges", "method": {"name": "r²SCAN+rVV10, with Bader's analysis of the density", "program": "our DFT code", "known_error": "In our tests on over 100 crystals, our DFT code's and VASP's mean charges of an element differed by 0.01 e in the median, and by about 0.3 e at most, in perchlorates, where our DFT code's match a calculation with all the electrons."}, "notes": ["A Bader charge is not an oxidation state: in a salt it's usually smaller, and in an alloy it also counts how the atoms share the space.", "Our own script averages the atoms' charges, and gives any maximum of the density on a bond between two like atoms of a non-metal or metalloid to those atoms."], "caution": "The crystal's structure or ground state is in some doubt; see the notes after the results.", "structure": {"cell": {"a": 16.395, "b": 4.943, "c": 8.914, "beta": 108.83}, "sites": [["Ba", "4i", 0.1664, 0, 0.296], ["Ba", "4i", 0.4172, 0, 0.1543], ["Si", "2a", 0, 0, 0], ["Br", "4i", 0.2362, 0, 0.8222], ["Br", "4i", 0.3891, 0, 0.5213]], "relaxed_in": "r²SCAN+rVV10", "starting_structure": "a calculated one from the Alexandria database"}, "values": {"mean_charges_e": {"Ba": 1.36, "Si": -2.14, "Br": -0.83}, "mean_basin_volumes_Å3": {"Ba": 30.5, "Si": 52.4, "Br": 40.5}}, "ground_state": {"method": "r²SCAN+rVV10", "program": "our DFT code", "energy_above_hull_meV_per_atom": 11, "magnetic_order": "none"}, "notes_on_the_results": {"notes": ["The remaining notes are on the crystal's structure and ground state.", "The crystal's relaxation moved far from the starting structure.", "At its size, the gap in r²SCAN+rVV10 is typically 20 to 40% too narrow, by our tests, and can be under half the real one."]}, "run_times": {"this_property": ["Our DFT code, r²SCAN+rVV10 single point with Bader charges (9 atoms, 120 k-points): 16 s on 4 vCPUs (AMD EPYC)."]}}